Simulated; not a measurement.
{"series": "Ions by the loss of chd from Co(chd)X, in the gas", "what_changes": "the ligand X", "about": "These values are gathered from the members' own records, and the series may have further members that aren't given here. A pair of members is compared in the methods that have both. The methods disagree on it if two put it in opposite orders, each by more than any stated margin, and it's otherwise too close to tell if one is within that margin. Signs are counted likewise. A percentage is null where the mean size is within the margin. Agreement between methods doesn't show that they're right.", "quantities": [{"quantity": "the threshold at 0 K of dissociative ionisation, in eV", "methods_and_checks": ["A threshold is the least energy that an electron has to bring for the parts at rest, with no barrier or resonance calculated, and a negative one means that the step gives out energy. Single points in PySCF, in a triple-zeta basis with diffuse functions (quadruple zeta for CCSD(T)), on ωB97X-D3(BJ) structures, with a shared spin–orbit shift and, unless the value is vertical, zero-point energy. A member may never have been made. Each ion has the lowest form that any start reached. Other isomers weren't searched for, and may lie lower. The check that follows covers only the members that are marked as within it. On 16 measured thresholds of dissociative ionisation (of halomethanes, three hydrides and three carbonyls), ωB97M-V is off by a mean of 0.25 eV (2.1%), which passes the limit of 3% that was set beforehand, as do its trends."], "members": [{"member": "e⁻ + CoCp(chd) → CoCp⁺ + chd + 2 e⁻ (X = Cp)", "note": "The double hybrid lies 0.63 eV outside the other functionals' range for this value. Either side may be wrong, as where one determinant describes a species badly.", "ωB97M-V": 8.94, "PBE0-D3(BJ)": 9.02, "r²SCAN-D4": 9.94, "B2GP-PLYP-D3(BJ)": 10.57}, {"member": "e⁻ + Co(MeCp)(chd) → Co(MeCp)⁺ + chd + 2 e⁻ (X = MeCp, methylcyclopentadienyl)", "note": "The double hybrid lies 0.71 eV outside the other functionals' range for this value. Either side may be wrong, as where one determinant describes a species badly.", "ωB97M-V": 8.89, "PBE0-D3(BJ)": 8.94, "r²SCAN-D4": 9.84, "B2GP-PLYP-D3(BJ)": 10.55}, {"member": "e⁻ + CoH(chd) → CoH⁺ + chd + 2 e⁻ (X = H)", "note": "CCSD(T) is unsure, since its triples move it by 0.63 eV for this value. In the reference determinant of CCSD(T), CoH(chd) is a mixture of spins (⟨S²⟩ is 2.37, against 2.00 for a pure triplet), which makes CCSD(T) and B2GP-PLYP-D3(BJ) less sure.", "ωB97M-V": 9.58, "PBE0-D3(BJ)": 9.68, "r²SCAN-D4": 10.26, "B2GP-PLYP-D3(BJ)": 9.33, "CCSD(T)": 9.9}, {"member": "e⁻ + Co(NH2)(chd) → Co(NH2)⁺ + chd + 2 e⁻ (X = NH2, amido)", "note": "The methods disagree on the spin of Co(NH2)(chd): the singlet is lower in B2GP-PLYP-D3(BJ), by up to 0.81 eV. The relaxed Co(NH2)(chd) is taken as the triplet in every method. ωB97M-V is 0.43 eV from CCSD(T) for this value, so the main value is unsure. Its own record has more doubts.", "ωB97M-V": 9.03, "PBE0-D3(BJ)": 9.1, "r²SCAN-D4": 9.53, "B2GP-PLYP-D3(BJ)": 8.91, "CCSD(T)": 9.46}], "agreement": {"margin": 0.05, "all methods": {"on_each_member's_sign": {"agree": 4, "disagree": 0}, "on_each_pair's_order": {"agree": 1, "disagree": 4, "too_close_to_tell": 1}}, "PBE0-D3(BJ) against ωB97M-V": {"on_each_member's_sign": {"agree": 4, "disagree": 0}, "on_each_pair's_order": {"agree": 5, "disagree": 0, "too_close_to_tell": 1}, "mean_difference": 0.075, "mean_absolute_difference_as_percent_of_the_mean_size": 0.8, "mean_absolute_difference_in_changes_between_members_as_percent_of_their_mean_size": 7.4}, "r²SCAN-D4 against ωB97M-V": {"on_each_member's_sign": {"agree": 4, "disagree": 0}, "on_each_pair's_order": {"agree": 3, "disagree": 2, "too_close_to_tell": 1}, "mean_difference": 0.782, "mean_absolute_difference_as_percent_of_the_mean_size": 8.6, "mean_absolute_difference_in_changes_between_members_as_percent_of_their_mean_size": 81.9}, "B2GP-PLYP-D3(BJ) against ωB97M-V": {"on_each_member's_sign": {"agree": 4, "disagree": 0}, "on_each_pair's_order": {"agree": 1, "disagree": 4, "too_close_to_tell": 1}, "mean_difference": 0.73, "mean_absolute_difference_as_percent_of_the_mean_size": 10.0, "mean_absolute_difference_in_changes_between_members_as_percent_of_their_mean_size": 346.3}, "CCSD(T) against ωB97M-V": {"on_each_member's_sign": {"agree": 2, "disagree": 0}, "on_each_pair's_order": {"agree": 1, "disagree": 0}, "mean_difference": 0.375, "mean_absolute_difference_as_percent_of_the_mean_size": 4.0, "mean_absolute_difference_in_changes_between_members_as_percent_of_their_mean_size": 20.0}}}, {"quantity": "the threshold at 0 K of dissociative attachment, with the electron on what remains, in eV", "methods_and_checks": ["A threshold is the least energy that an electron has to bring for the parts at rest, with no barrier or resonance calculated, and a negative one means that the step gives out energy. Single points in PySCF, in a triple-zeta basis with diffuse functions (quadruple zeta for CCSD(T)), on ωB97X-D3(BJ) structures, with a shared spin–orbit shift and, unless the value is vertical, zero-point energy. A member may never have been made. Each ion has the lowest form that any start reached. Other isomers weren't searched for, and may lie lower. Thresholds of attachment aren't checked against measurements."], "members": [{"member": "e⁻ + CoCp(chd) → CoCp⁻ + chd (X = Cp)", "note": "CoCp⁻ keeps 1 imaginary mode, of up to 175i cm⁻¹, which pushing the atoms that way didn't remove.", "ωB97M-V": 1.55, "PBE0-D3(BJ)": 1.58, "r²SCAN-D4": 2.22, "B2GP-PLYP-D3(BJ)": 2.74}, {"member": "e⁻ + Co(MeCp)(chd) → Co(MeCp)⁻ + chd (X = MeCp, methylcyclopentadienyl)", "ωB97M-V": 1.7, "PBE0-D3(BJ)": 1.72, "r²SCAN-D4": 2.36, "B2GP-PLYP-D3(BJ)": 2.91}, {"member": "e⁻ + CoH(chd) → CoH⁻ + chd (X = H)", "note": "The methods disagree on the spin of CoH⁻: the doublet is lower in B2GP-PLYP-D3(BJ), by up to 0.23 eV. The relaxed CoH⁻ is taken as the quartet in every method. In the reference determinant of CCSD(T), CoH(chd) is a mixture of spins (⟨S²⟩ is 2.37, against 2.00 for a pure triplet), which makes CCSD(T) and B2GP-PLYP-D3(BJ) less sure.", "ωB97M-V": 1.01, "PBE0-D3(BJ)": 1.08, "r²SCAN-D4": 1.32, "B2GP-PLYP-D3(BJ)": 1.13, "CCSD(T)": 1.35}, {"member": "e⁻ + Co(NH2)(chd) → Co(NH2)⁻ + chd (X = NH2, amido)", "note": "The methods disagree on the spin of Co(NH2)(chd): the singlet is lower in B2GP-PLYP-D3(BJ), by up to 0.81 eV. The relaxed Co(NH2)(chd) is taken as the triplet in every method. In the reference determinant of CCSD(T), Co(NH2)(chd) is a mixture of spins (⟨S²⟩ is 2.44, against 2.00 for a pure triplet), which makes CCSD(T) and B2GP-PLYP-D3(BJ) less sure.", "ωB97M-V": 0.86, "PBE0-D3(BJ)": 0.99, "r²SCAN-D4": 1.29, "B2GP-PLYP-D3(BJ)": 0.75, "CCSD(T)": 1.15}], "agreement": {"margin": 0.05, "all methods": {"on_each_member's_sign": {"agree": 4, "disagree": 0}, "on_each_pair's_order": {"agree": 5, "disagree": 0, "too_close_to_tell": 1}}, "PBE0-D3(BJ) against ωB97M-V": {"on_each_member's_sign": {"agree": 4, "disagree": 0}, "on_each_pair's_order": {"agree": 6, "disagree": 0}, "mean_difference": 0.0625, "mean_absolute_difference_as_percent_of_the_mean_size": 4.9, "mean_absolute_difference_in_changes_between_members_as_percent_of_their_mean_size": 12.1}, "r²SCAN-D4 against ωB97M-V": {"on_each_member's_sign": {"agree": 4, "disagree": 0}, "on_each_pair's_order": {"agree": 5, "disagree": 0, "too_close_to_tell": 1}, "mean_difference": 0.518, "mean_absolute_difference_as_percent_of_the_mean_size": 40.4, "mean_absolute_difference_in_changes_between_members_as_percent_of_their_mean_size": 42.8}, "B2GP-PLYP-D3(BJ) against ωB97M-V": {"on_each_member's_sign": {"agree": 4, "disagree": 0}, "on_each_pair's_order": {"agree": 6, "disagree": 0}, "mean_difference": 0.603, "mean_absolute_difference_as_percent_of_the_mean_size": 51.4, "mean_absolute_difference_in_changes_between_members_as_percent_of_their_mean_size": 164.4}, "CCSD(T) against ωB97M-V": {"on_each_member's_sign": {"agree": 2, "disagree": 0}, "on_each_pair's_order": {"agree": 1, "disagree": 0}, "mean_difference": 0.315, "mean_absolute_difference_as_percent_of_the_mean_size": 33.7, "mean_absolute_difference_in_changes_between_members_as_percent_of_their_mean_size": 33.3}}}]}